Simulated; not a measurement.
{"formula": "KCeCdBr6", "space_group": "P-31c", "property": "magnetic ground state among collinear orders", "method": {"name": "r²SCAN+U (U = 1 eV on Ce)", "program": "dft", "known_error": "On oxides and halides of Ce and uranium we have tested it on only two measured magnets, which are too few to give its error."}, "notes": ["The moments are spins alone, and a site's is that within a sphere whose radius is about 0.4 of its atom's shortest bond.", "This is the lowest state found from seven collinear starts.", "In our tests on UO₂, CeO₂ and CeF₃, the gap in r²SCAN+U was about 1 to 3 eV too narrow (against the measured gaps in Chen and Kaltsoyannis, J. Phys. Chem. C 126, 11426, 2022; Lukens et al., Chemical Science, 2023; and Itoh et al., Journal of Luminescence, 2009)."], "caution": "Some of these results are doubtful; see the notes after them.", "structure": {"cell": {"a": 7.365, "c": 14.228}, "sites": [["K", "2b", 0, 0, 0], ["Ce", "2c", "1/3", "2/3", 0.25], ["Cd", "2d", "2/3", "1/3", 0.25], ["Br", "12i", 0.014, 0.372, 0.6348]], "relaxed_in": "r²SCAN+U (U = 1 eV on Ce)", "starting_structure": "a calculated one from the Alexandria database"}, "values": {"magnetic_order": "ferromagnetic", "kind_of_order_is_decided_in_this_method": false, "net_moment_μB_per_formula_unit": 1.0, "magnetisation_T": 0.035, "site_moments_μB": {"Ce": 1.01}}, "ground_state": {"method": "r²SCAN+U", "program": "dft", "energy_above_hull_meV_per_atom": 33}, "notes_on_the_results": {"notes": ["The magnetic order is undecided, since the lowest states are too close to rank with confidence. One of them has opposed spins and no net moment, and the values are for another. The spins lie 7.4 Å or more apart and hardly couple, so they would be paramagnetic at all but the lowest temperatures.", "The electrons with a U may settle in several states, and this is the lowest that a search found in this cell. The moment on Ce is the spin alone, without the orbital moment, which opposes the spin and is usually larger. A run that starts from free atoms' orbitals, with high parallel spins, ends instead in another insulating state. That lies 24 meV per atom above the lowest state that a search of the orbitals finds, with both on a starting guess that a learned potential had relaxed and DFT hadn't."]}}